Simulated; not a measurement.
{"formula": "Ni5Zn", "space_group": "P-62m", "property": "relaxed structure and formation energy", "method": {"name": "r²SCAN", "program": "dft", "known_error": "On magnetic metals in our tests, it missed measured formation enthalpies by 0.08 eV per atom and volumes by 2% on average. Its competing phases and elements may have used any of our builds. Put on one zero, their energies agreed within 0.13 meV per atom in nine of ten, but about one magnetic run in fifty ended in another state."}, "notes": ["A learned potential took the relaxation's first steps, and DFT finished it. No distortion of lower symmetry was looked for, except any that an order of spins or orbitals brings, so the crystal may be unstable against one.", "The hull is built from a list of measured and predicted phases of these elements, in the same method. Most of those were relaxed by a learned potential and then loosely by DFT, which in a few left the potential's cell as it was.", "In our tests the cohesive energies of 22 transition metals missed by 0.4 eV per atom on average, and a compound carries its elements' errors in proportion.", "The states at the Fermi level are averaged over about 0.1 eV.", "A label such as Ni1 counts that element's sites, in the structure's order.", "The formation energy is relative to ferromagnetic fcc Ni and hcp Zn.", "r²SCAN can give a metal moments that are too large, or that the real one lacks, and can choose the wrong order."], "values": {"formation_energy_eV_per_atom": -0.033, "energy_above_hull_meV_per_atom": 52, "cohesive_energy_eV_per_atom": 4.16, "band_gap_eV": 0.0, "states_at_fermi_level_per_eV_per_atom": 1.34, "unenhanced_sommerfeld_coefficient_mJ_per_K2_per_mol_of_atoms": 3.16, "density_g_per_cm3": 9.15, "volume_Å3_per_atom": 10.85, "magnetic_order": "ferromagnetic", "kind_of_order_is_decided_in_this_method": true, "net_moment_μB_per_formula_unit": 2.63, "dimensions_of_bonding": 3, "is_polar": false, "nearest_neighbours_Å": {"Ni–Ni": 2.45, "Ni–Zn": 2.48}, "neighbours": {"Ni1": "9 Ni at 2.48 Å and 3 Zn at 2.48 Å [anticuboctahedron]", "Ni2": "10 Ni (4 at 2.45, 4 at 2.48 and 2 at 2.55 Å) and 2 Zn at 2.51 Å [anticuboctahedron]", "Zn": "12 Ni (6 at 2.48 and 6 at 2.51 Å) [anticuboctahedron]"}, "lowest_mixture_of_other_formulas": [{"formula": "Ni", "share_of_atoms": 0.667}, {"formula": "NiZn", "space_group": "P4/mmm", "share_of_atoms": 0.333, "formation_energy_eV_per_atom": -0.254, "structure_is_from": "the Materials Project"}], "energy_above_that_mixture_meV_per_atom": 52}, "structure": {"cell": {"a": 4.302, "c": 4.061}, "sites": [["Ni", "2c", "1/3", "2/3", 0], ["Ni", "3g", 0.3421, 0, 0.5], ["Zn", "1a", 0, 0, 0]], "relaxed_in": "r²SCAN", "before_relaxation": {"source": "a calculated one from the Alexandria database", "space_group": "P-62m", "cell": {"a": 4.357, "c": 4.112}, "sites": [["Ni", "2c", "1/3", "2/3", 0], ["Ni", "3g", 0.3421, 0, 0.5], ["Zn", "1a", 0, 0, 0]]}}, "notes_on_the_results": {"notes": ["Another structure of this formula, one from Alexandria in space group Cmmm, lies 35 meV per atom below the crystal. That structure has a formation energy of −0.068 eV per atom and 10.8 Å³ per atom, and is listed with 6 atoms in its primitive cell. On its own mesh of k-points, that structure's gap is zero in r²SCAN."]}, "run_times": {"relaxation_and_ground_state": ["The learned potential PET-OMat, first guess at the structure, which DFT may not use (6 atoms): 10 s on 4 vCPUs (AMD EPYC).", "r²SCAN single point, 13 runs: from 6 s (6 atoms, 576 k-points, light settings) to 46 s (6 atoms, 12×12×12 k-mesh, spin-polarised) on 4 vCPUs (Intel Xeon), summing to 5.7 min.", "r²SCAN single point, 2 runs (spin-polarised): 26 s (12 atoms, 864 k-points) and 44 s (24 atoms, 144 k-points, light settings) on 16 vCPUs (Intel Xeon).", "r²SCAN relaxation (6 atoms, 9×9×9 k-mesh, spin-polarised, 5 steps): 29 s on 4 vCPUs (Intel Xeon).", "r²SCAN relaxation, 4 runs (12 atoms, spin-polarised): from 21 s (375 k-points, 5 steps) to 46 s (405 k-points, 6 steps) on 16 vCPUs (Intel Xeon), summing to 2.2 min.", "r²SCAN single point with band energies (6 atoms, 12×12×12 k-mesh, bands at 255 k-points, spin-polarised): 65 s on 16 vCPUs (Intel Xeon).", "Together these used 96 vCPU-minutes."]}}